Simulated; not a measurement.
{"formula": "AgV4Se8", "space_group": "C2/m", "property": "band gap", "method": {"name": "HSE06, without phonons or spin–orbit coupling", "program": "dft", "known_error": "In our tests HSE06 left no gap in two magnets that are measured to have one of about 1 eV or more."}, "notes": ["The calculation keeps the crystal's symmetry, so it could miss a gap that needs orbitals or charges to order, or atoms to pair.", "The remaining notes are on the crystal's structure and ground state.", "Without a U, r²SCAN can turn an insulating sulfide or selenide with moments into a metal, as r²SCAN did GaV₄S₈ in our tests, though most such metals had no gap in HSE06 either.", "r²SCAN can give a metal moments that are too large, or that the real one lacks, and can choose the wrong order."], "caution": "The crystal's structure or ground state is in some doubt; see the notes after the results.", "structure": {"cell": {"a": 12.192, "b": 7.121, "c": 8.693, "beta": 132.16}, "sites": [["Ag", "2a", 0, 0, 0], ["V", "4h", 0, 0.2826, 0.5], ["V", "4i", 0.2642, 0, 0.4866], ["Se", "4i", 0.0102, 0, 0.6975], ["Se", "4i", 0.4606, 0, 0.2479], ["Se", "8j", 0.2253, 0.2594, 0.2713]], "relaxed_in": "r²SCAN", "starting_structure": "a calculated one from the Alexandria database"}, "values": {"band_gap_eV": 0.0}, "ground_state": {"method": "r²SCAN", "program": "dft", "energy_above_hull_meV_per_atom": 5, "band_gap_eV": 0.0, "magnetic_order": "antiferromagnetic", "kind_of_order_is_decided_in_this_method": false}, "notes_on_the_results": {"notes": ["The remaining notes are on the crystal's structure and ground state.", "The magnetic order is undecided, since the lowest states are too close to rank with confidence."]}, "run_times": {"this_property": ["HSE06 single point with band energies, 2 runs (26 atoms, 30 k-points, bands at 7 k-points, spin-polarised): 3.0 to 3.2 min each on 32 vCPUs (AMD EPYC).", "PBEsol+U single point, 6 runs (26 atoms, 4 k-points, spin-polarised): 21 to 58 s each on 4 vCPUs, summing to 3.2 min.", "PBEsol+U search for the lowest filling of the orbitals (26 atoms, 4 k-points, spin-polarised, light settings): 1.9 min on 4 vCPUs (Intel Xeon 6975P-C).", "Together these used 3.6 vCPU-hours."]}}